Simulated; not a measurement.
{"formula": "Bi4Si3O12", "space_group": "I-43d", "property": "surface energy and band edges", "of": {"face": "(3 1 0)", "terminations": ["BiO (out of BiO3), with 2 O (out of BiO3) at 0.47 Å, O at 0.81 Å, O at 1.04 Å, O (out of 3 O) at 1.16 Å and Si2O2 at 1.44 Å beneath it as cut", "2 O (out of 3 O), with BiO (out of BiO3) at 0.72 Å, Si at 0.96 Å, 2 O (out of BiO3) at 1.19 Å and O at 1.53 Å beneath it as cut"]}, "method": {"name": "r²SCAN on a slab", "program": "dft"}, "notes": ["The cut isn't flat, but goes round some atoms.", "The cut breaks 14.3 Bi–O (2.18 to 2.60 Å) bonds per nm², for the two new faces together.", "The slab's two sides differ, so its energy and stress are their means, and any pair of numbers is in the order of the terminations.", "The slab is bare and stoichiometric. A learned potential (PET-OMat) chose its cut.", "The values leave out spin–orbit coupling.", "The remaining notes are on the crystal's structure and ground state.", "With spin–orbit coupling a gap in r²SCAN is usually too narrow, so it needn't be nearer the real one than the gap without."], "caution": "Some of these results are doubtful; see the notes after them.", "values": {"mean_surface_energy_J_per_m2": null, "ionisation_energy_eV": null, "electron_affinity_eV": null}, "structure": {"cell": {"a": 10.311}, "sites": [["Bi", "16c", 0.0839, 0.0839, 0.0839], ["Si", "12a", 0.375, 0, 0.25], ["O", "48e", 0.038, 0.1179, 0.6903]], "relaxed_in": "r²SCAN", "starting_structure": "a measured one from the Crystallography Open Database", "slab": {"atoms": 228, "thickness_A": 19.6, "surface_cell": {"a": 10.31, "b": 17.1, "gamma": 107.5}}}, "ground_state": {"method": "r²SCAN", "program": "dft", "energy_above_hull_meV_per_atom": 0, "magnetic_order": "none"}, "notes_on_the_results": {"notes": ["As cut, the slab has an electric field inside, from a polar cut or from charge that passes between its sides, and it wasn't relaxed. Another termination of this face needn't have one. Such a field tilts a slab's levels, and makes its energy depend on its thickness. So its figures are unreliable, and none is given as a value.", "The remaining notes are on the crystal's structure and ground state.", "The ground state's band edges weren't searched for again with spin–orbit coupling, so its gap with that may be too wide.", "Without spin–orbit coupling, a wide gap in r²SCAN of an oxide of Bi is typically within about 10% of the measured edge of absorption."], "on_the_method": {"known_error": "None applies, since it gives no value."}}, "run_times": {"this_property": ["The learned potential PET-OMat, first guess at the structure, which DFT may not use (38 atoms): 9 s on 4 vCPUs (Intel Xeon).", "The learned potential PET-OMat, screening and relaxations of candidate slabs, 6 runs: from 10 s (at most 128 atoms) to 11 min (at most 200 atoms, 5 faces) on 16 vCPUs (Intel Xeon), summing to 27 min.", "r²SCAN relaxation in a fixed cell, 4 runs (cell with vacuum): from 3.7 min (76 atoms, 4 k-points, 10 steps) to 75 min (152 atoms, 2 k-points, 26 steps) on 16 vCPUs, summing to 1.8 h.", "r²SCAN relaxation in a fixed cell (228 atoms, 6 k-points, cell with vacuum, 37 steps): 5.9 h on 32 vCPUs (AMD EPYC).", "r²SCAN single point, 10 runs: from 28 s (76 atoms, 4 k-points, cell with vacuum) to 60 min (228 atoms, 6 k-points, cell with vacuum) on 16 vCPUs, summing to 2.9 h.", "r²SCAN single point, 5 runs (38 atoms): from 23 s (20 k-points) to 1.7 min (36 k-points) on 4 vCPUs, summing to 5.0 min.", "r²SCAN single point, 4 runs (cell with vacuum): from 51 min (228 atoms, 24 k-points) to 2.0 h (228 atoms, 4 k-points) on 32 vCPUs, summing to 5.7 h.", "r²SCAN single point with band energies (114 atoms, 9 k-points, bands at 20 k-points, cell with vacuum): 13 min on 16 vCPUs (AMD EPYC).", "r²SCAN single point with band energies (38 atoms, 3×3×3 k-mesh, bands at 1 k-point): 24 s on 4 vCPUs (Intel Xeon).", "r²SCAN single point with band energies (228 atoms, 6 k-points, bands at 14 k-points, cell with vacuum): 48 min on 32 vCPUs (AMD EPYC).", "HSE06 single point with band energies (38 atoms, 3×3×3 k-mesh, bands at 3 k-points): 2.5 min on 16 vCPUs (AMD EPYC).", "HSE06 single point (76 atoms, 4 k-points, cell with vacuum): 41 min on 16 vCPUs (AMD EPYC).", "r²SCAN single point, with its SCF unconverged (228 atoms, 4 k-points, cell with vacuum): 84 min on 16 vCPUs (AMD EPYC).", "Together these used 517 vCPU-hours.", "These runs were for 5 cuts of its faces together."]}}